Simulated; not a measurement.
{"title": "The resistivity that dilute In adds to Ta", "method": "Plane-wave PAW DFT in our DFT code, at 570 eV with a Fermi–Dirac smearing of 0.1 eV. In a small cell of 64 sites, r²SCAN relaxed each defect from one or more shaken starts with no symmetry, and the lowest end was searched for lower electronic and magnetic states in each functional but LAK, which is run without spin, and only where r²SCAN finds no moment. A moment that gains under 0.01 eV is dropped. That form, and up to two within 0.2 eV of it, were then relaxed with their symmetry held in a large cell of 216 sites at the crystal's own lattice, which chose between them. The resistivity is that of a lone defect in the infinite metal, to all orders in the large cell's self-consistent potential (on 4×4×4 k-points), and is averaged over its equivalent sites and orientations. One at.% is one defect for each 100 of the crystal's atoms. PBEsol, RPBE and LAK take the same structure, scaled to their own volume of the crystal. It's the cold, dilute limit, with no phonons, clusters or Kondo effect, and with no spin–orbit coupling unless that is named.", "our tests": "In our r²SCAN tests on about ten symmetric defects in six good metals, a denser mesh or a smearing of 0.04 eV changed the resistivity by at most 2%, and a cell of half the size by at most 4% (or 5% for one very weak scatterer). On 28 impurities' places, about twice as many fresh starts of the same kinds found nothing lower by more than about 0.01 eV, but other kinds of start often did. The functionals' spread is no bound on the error. Where H, B, C, N, O, F, P, S, Cl or Ar stands for a host atom, it was also searched from farther off that site. That found a lower form or pair at about one site in five, as their records say. Other guests had that search only in a few roomy hosts. About 600 of the searched sites also had a wider search in VASP, which led to a still lower form or pair at about 4% of them, so some of the rest probably have one too.", "lab check": "This method passed its lab check on elemental metals. The main method differed from the measured residual resistivities of 67 solutes and vacancies, in 12 elemental metals, by 30% on average, where our limit for passing is 35%. The 6 vacancies were off by a factor of 1.6 on average (5 too high), and the 12 solutes in cobalt by a factor of 1.6 on average (11 too low). The worst was a magnetic solute, too low by a factor of 4.9 in r²SCAN, but within a quarter in three other functionals. The main method differed from 6 less certain values, among them Ru's only two, by a factor of 2.3 on average. We found no measurement for Rh, Ir or a compound.", "host": {"formula": "Ta", "structure": "bcc", "space group": "Im-3m (229)", "a, b and c in r²SCAN, Å": [3.305, 3.305, 3.305]}, "defects": [{"defect": "In on the Ta site", "the added resistivity in the dilute limit, in µΩ·cm per at.%, as a mean over directions": {"r²SCAN": 6.29, "PBEsol": 5.83, "RPBE": 6.28, "LAK": 7.43}, "the methods' range, as % of their mean": 25, "that resistivity from the small cell, in r²SCAN": {"relaxed": 5.93, "with the host's atoms left on their sites": 5.31, "relaxed, with spin–orbit coupling": 6.04}, "the relaxed defect, in r²SCAN": {"nearest atoms' distances from it, Å (and those of their sites in the perfect crystal)": ["8 Ta at 2.95 (2.86)", "6 Ta at 3.31 (3.31)"], "largest move of a host atom, Å": 0.09, "swelling of the crystal at a fixed number of sites, Å³, from the stress": 3.0, "Bader charge, e": -0.65}, "search": {"starts": 1}}], "series": ["The resistivity of In in place of an atom in conductors for wiring", "The resistivity of foreign atoms on the Ta site of Ta"], "structures, in r²SCAN": {"crystal": {"primitive vectors, Å": [[-1.6527, 1.6527, 1.6527], [1.6527, -1.6527, 1.6527], [1.6527, 1.6527, -1.6527]], "atoms, Å": ["Ta 0 0 0"], "supercell, in primitive vectors": [[6, 0, 0], [0, 6, 0], [0, 0, 6]]}, "In on the Ta site": {"place in the crystal, Å": [0.0, 0.0, 0.0], "nearest atoms, from there": ["In 0 0 0", "Ta 1.704 1.704 -1.704", "Ta -1.704 -1.704 1.704", "Ta 1.704 -1.704 1.704", "Ta -1.704 1.704 -1.704", "Ta -1.704 1.704 1.704", "Ta 1.704 1.704 1.704", "Ta 1.704 -1.704 -1.704", "Ta -1.704 -1.704 -1.704", "Ta 3.311 0 0", "Ta -3.311 0 0", "Ta 0 3.311 0", "Ta 0 0 3.311", "Ta 0 -3.311 0", "Ta 0 0 -3.311", "Ta 0 -3.307 3.307", "Ta 0 3.307 -3.307", "Ta -3.307 0 3.307", "Ta 3.307 3.307 0", "Ta 3.307 0 3.307", "Ta -3.307 3.307 0", "Ta 0 3.307 3.307", "Ta 0 -3.307 -3.307", "Ta 3.307 0 -3.307", "Ta 3.307 -3.307 0", "Ta -3.307 0 -3.307", "Ta -3.307 -3.307 0"]}}, "run_times": ["r²SCAN relaxation of the perfect crystal in our DFT code (1 atoms): 8 s on 8 vCPUs (AMD EPYC).", "r²SCAN relaxations from several starts, without symmetry, in our DFT code (64 atoms): 1,624 s on 16 vCPUs (Intel Xeon 6975P-C).", "r²SCAN search for lower electronic states in our DFT code, in which at least one calculation stopped for want of memory: 538 s on 16 vCPUs (AMD EPYC 9R45).", "r²SCAN search for lower electronic states in our DFT code (64 atoms): 82 s on one H100.", "PBEsol stresses of the perfect crystal, for its volume, in our DFT code (1 atoms): 8 s on 8 vCPUs (AMD EPYC).", "PBEsol search for lower electronic states in our DFT code (64 atoms): 601 s on 16 vCPUs (Intel Xeon 6975P-C).", "RPBE stresses of the perfect crystal, for its volume, in our DFT code (1 atoms): 8 s on 8 vCPUs (AMD EPYC).", "RPBE search for lower electronic states in our DFT code (64 atoms): 519 s on 16 vCPUs (Intel Xeon Platinum 8488C).", "r²SCAN relaxation in our DFT code (216 atoms): 307 s on 16 vCPUs (AMD EPYC).", "r²SCAN residual resistivity in our DFT code, in which at least one calculation stopped for want of memory: 1,296 s on 16 vCPUs (AMD EPYC 9755).", "r²SCAN residual resistivity in our DFT code (216 atoms): 36 s on one H100.", "PBEsol residual resistivity in our DFT code, in which at least one calculation stopped for want of memory: 410 s on 16 vCPUs (Intel Xeon 6975P-C).", "PBEsol residual resistivity in our DFT code (216 atoms): 31 s on one H100.", "RPBE residual resistivity in our DFT code, in which at least one calculation stopped for want of memory: 887 s on 16 vCPUs (AMD EPYC 9755).", "RPBE residual resistivity in our DFT code (216 atoms): 31 s on one H100.", "LAK stresses of the perfect crystal, for its volume, in our DFT code (1 atoms): 8 s on 8 vCPUs (AMD EPYC).", "LAK residual resistivity in our DFT code, in which at least one calculation stopped for want of memory: 420 s on 16 vCPUs (AMD EPYC 9755).", "LAK residual resistivity in our DFT code (216 atoms): 36 s on one H100.", "r²SCAN residual resistivity in our DFT code, 2 runs (64 atoms): 110 to 373 s each on 16 vCPUs (Intel Xeon, Intel Xeon 6975P-C).", "r²SCAN+SOC residual resistivity in our DFT code (64 atoms): 943 s on 16 vCPUs (Intel Xeon 6975P-C).", "r²SCAN single point on the perfect supercell in our DFT code, 2 runs (64 to 216 atoms): 75 to 311 s each on 16 vCPUs (Intel Xeon, Intel Xeon 6975P-C).", "PBEsol single point on the perfect supercell in our DFT code (216 atoms): 241 s on 16 vCPUs (Intel Xeon 6975P-C).", "RPBE single point on the perfect supercell in our DFT code (216 atoms): 141 s on 16 vCPUs (AMD EPYC).", "r²SCAN stresses of the perfect crystal, for its volume, in our DFT code (1 atoms): 9 s on 8 vCPUs (AMD EPYC)."]}